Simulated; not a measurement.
{"formula": "Ca2CuZn2P3", "space_group": "P6_3/mmc", "property": "shifts of the vibrations at Γ with pressure", "method": {"name": "harmonic modes at Γ, from force constants by perturbation theory in r²SCAN, in cells with 2% less and more volume, with the shape and atoms relaxed", "program": "The DFT code, with our own scripts for the modes and their slopes", "known_error": "In our tests on 14 insulators without moments, half of 62 measured slopes, all under 10 cm⁻¹ per GPa, were met within 0.4, and nine in ten within 1.1."}, "notes": ["A Grüneisen parameter is −d ln ν/d ln V, and a slope is that times the frequency over the bulk modulus, both at zero pressure and 0 K.", "Under 50 cm⁻¹ neither a Grüneisen parameter nor a slope counts as a value, since a small error in the forces can change them much.", "In our tests, two codes' Grüneisen parameters differed by up to 0.15 for lines above 170 cm⁻¹, and mostly by up to 0.4 for those from 90 to 150, and none under 90 was compared. For a line near 90 cm⁻¹ that pressure softens fast, they were −5.9 and −4.4.", "Polar modes are taken at their transverse frequencies."], "caution": "The crystal's structure or ground state is in some doubt; see the notes after the results.", "structure": {"cell": {"a": 4.015, "c": 21.465}, "sites": [["Ca", "4e", 0, 0, 0.1586], ["Cu", "2c", "1/3", "2/3", 0.25], ["Zn", "4f", "1/3", "2/3", 0.5424], ["P", "2d", "1/3", "2/3", 0.75], ["P", "4f", "1/3", "2/3", 0.0749]], "relaxed_in": "r²SCAN", "starting_structure": "a measured one from the Crystallography Open Database"}, "values": {"highest_mode_slope_cm-1_per_GPa": 5.0, "highest_mode_gruneisen_parameter": 1.17, "least_gruneisen_parameter_of_modes_from_50_cm-1": 0.56, "modes": [{"frequency_cm-1": 44, "symmetry": "E2g", "allowed_in": "Raman", "gruneisen_parameter": null, "slope_cm-1_per_GPa": null, "kinetic_energy_and_motion": "Cu 30%, Ca 26%, P 24%"}, {"frequency_cm-1": 50, "symmetry": "E2u", "allowed_in": "neither Raman nor infrared", "gruneisen_parameter": null, "slope_cm-1_per_GPa": null, "kinetic_energy_and_motion": "Zn 65%, P 25%"}, {"frequency_cm-1": 76, "symmetry": "B2u", "allowed_in": "neither Raman nor infrared", "gruneisen_parameter": 1.2, "slope_cm-1_per_GPa": 1.2, "kinetic_energy_and_motion": "Zn 68%, P 23%"}, {"frequency_cm-1": 77, "symmetry": "E1g", "allowed_in": "Raman", "gruneisen_parameter": 0.6, "slope_cm-1_per_GPa": 0.7, "kinetic_energy_and_motion": "Zn 63%, P 25%"}, {"frequency_cm-1": 83, "symmetry": "B1g", "allowed_in": "neither Raman nor infrared", "gruneisen_parameter": 1.3, "slope_cm-1_per_GPa": 1.4, "kinetic_energy_and_motion": "Cu 64%, Ca 19%"}, {"frequency_cm-1": 87, "symmetry": "E1u", "allowed_in": "infrared", "gruneisen_parameter": 2.1, "slope_cm-1_per_GPa": 2.4, "kinetic_energy_and_motion": "Cu 39%, Zn 35%, P 21%"}, {"frequency_cm-1": 96, "symmetry": "E2g", "allowed_in": "Raman", "gruneisen_parameter": 1.4, "slope_cm-1_per_GPa": 1.8, "kinetic_energy_and_motion": "Zn 50%, Cu 26%, P 23%"}, {"frequency_cm-1": 112, "symmetry": "A2u", "allowed_in": "infrared", "gruneisen_parameter": 0.9, "slope_cm-1_per_GPa": 1.3, "kinetic_energy_and_motion": "Cu 64%, Zn 27%"}, {"frequency_cm-1": 134, "symmetry": "A1g", "allowed_in": "Raman", "gruneisen_parameter": 1.6, "slope_cm-1_per_GPa": 2.8, "kinetic_energy_and_motion": "Zn 99%"}, {"frequency_cm-1": 134, "symmetry": "B1g", "allowed_in": "neither Raman nor infrared", "gruneisen_parameter": 1.5, "slope_cm-1_per_GPa": 2.7, "kinetic_energy_and_motion": "Zn 94%"}, {"frequency_cm-1": 157, "symmetry": "E2u", "allowed_in": "neither Raman nor infrared", "gruneisen_parameter": 2.1, "slope_cm-1_per_GPa": 4.4, "kinetic_energy_and_motion": "Ca 86%"}, {"frequency_cm-1": 158, "symmetry": "E1g", "allowed_in": "Raman", "gruneisen_parameter": 2.1, "slope_cm-1_per_GPa": 4.5, "kinetic_energy_and_motion": "Ca 85%, Zn 15%"}, {"frequency_cm-1": 170, "symmetry": "E1u", "allowed_in": "infrared", "gruneisen_parameter": 2.09, "slope_cm-1_per_GPa": 4.7, "kinetic_energy_and_motion": "Ca 68%, Cu 21%"}, {"frequency_cm-1": 171, "symmetry": "E2g", "allowed_in": "Raman", "gruneisen_parameter": 2.1, "slope_cm-1_per_GPa": 4.7, "kinetic_energy_and_motion": "Ca 68%, Cu 21%"}, {"frequency_cm-1": 172, "symmetry": "B1g", "allowed_in": "neither Raman nor infrared", "gruneisen_parameter": 0.57, "slope_cm-1_per_GPa": 1.3, "kinetic_energy_and_motion": "P 35%, Ca 31%, Cu 30%"}, {"frequency_cm-1": 183, "symmetry": "A2u", "allowed_in": "infrared", "gruneisen_parameter": 0.56, "slope_cm-1_per_GPa": 1.4, "kinetic_energy_and_motion": "P 49%, Zn 19%, Cu 17%"}, {"frequency_cm-1": 215, "symmetry": "A2u", "allowed_in": "infrared", "gruneisen_parameter": 2.44, "slope_cm-1_per_GPa": 6.9, "kinetic_energy_and_motion": "Ca 52%, P 46%"}, {"frequency_cm-1": 225, "symmetry": "A1g", "allowed_in": "Raman", "gruneisen_parameter": 1.19, "slope_cm-1_per_GPa": 3.5, "kinetic_energy_and_motion": "Ca 72%, P 27%"}, {"frequency_cm-1": 241, "symmetry": "B2u", "allowed_in": "neither Raman nor infrared", "gruneisen_parameter": 1.1, "slope_cm-1_per_GPa": 3.5, "kinetic_energy_and_motion": "Ca 64%, Zn 24%"}, {"frequency_cm-1": 266, "symmetry": "B1g", "allowed_in": "neither Raman nor infrared", "gruneisen_parameter": 1.11, "slope_cm-1_per_GPa": 3.9, "kinetic_energy_and_motion": "P 79%, Ca 21%"}, {"frequency_cm-1": 272, "symmetry": "A2u", "allowed_in": "infrared", "gruneisen_parameter": 1.0, "slope_cm-1_per_GPa": 3.6, "kinetic_energy_and_motion": "P 71%, Zn 18%; stretches Zn–P"}, {"frequency_cm-1": 272, "symmetry": "E2u", "allowed_in": "neither Raman nor infrared", "gruneisen_parameter": 1.69, "slope_cm-1_per_GPa": 6.1, "kinetic_energy_and_motion": "P 75%, Zn 21%; stretches Zn–P"}, {"frequency_cm-1": 272, "symmetry": "E1u", "allowed_in": "infrared", "gruneisen_parameter": 1.7, "slope_cm-1_per_GPa": 6.1, "kinetic_energy_and_motion": "P 75%, Zn 21%; stretches Zn–P"}, {"frequency_cm-1": 283, "symmetry": "E1g", "allowed_in": "Raman", "gruneisen_parameter": 1.67, "slope_cm-1_per_GPa": 6.3, "kinetic_energy_and_motion": "P 75%, Zn 22%; stretches Zn–P"}, {"frequency_cm-1": 283, "symmetry": "E2g", "allowed_in": "Raman", "gruneisen_parameter": 1.67, "slope_cm-1_per_GPa": 6.3, "kinetic_energy_and_motion": "P 75%, Zn 21%; stretches Zn–P"}, {"frequency_cm-1": 301, "symmetry": "E1u", "allowed_in": "infrared", "gruneisen_parameter": 2.02, "slope_cm-1_per_GPa": 8.1, "kinetic_energy_and_motion": "P 76%, Cu 23%; stretches Cu–P"}, {"frequency_cm-1": 301, "symmetry": "E2g", "allowed_in": "Raman", "gruneisen_parameter": 2.02, "slope_cm-1_per_GPa": 8.1, "kinetic_energy_and_motion": "P 76%, Cu 23%; stretches Cu–P"}, {"frequency_cm-1": 309, "symmetry": "B2u", "allowed_in": "neither Raman nor infrared", "gruneisen_parameter": 1.09, "slope_cm-1_per_GPa": 4.5, "kinetic_energy_and_motion": "P 64%, Ca 27%; stretches Zn–P"}, {"frequency_cm-1": 322, "symmetry": "A1g", "allowed_in": "Raman", "gruneisen_parameter": 1.17, "slope_cm-1_per_GPa": 5.0, "kinetic_energy_and_motion": "P 73%, Ca 26%; stretches Zn–P"}, {"frequency_cm-1": 323, "symmetry": "B1g", "allowed_in": "neither Raman nor infrared", "gruneisen_parameter": 1.17, "slope_cm-1_per_GPa": 5.0, "kinetic_energy_and_motion": "P 71%, Ca 28%; stretches Zn–P"}], "bulk_modulus_GPa": 76, "percent_change_of_axes_for_1_percent_of_volume": {"a": 0.28, "c": 0.45}}, "ground_state": {"method": "r²SCAN", "program": "dft", "energy_above_hull_meV_per_atom": 0, "magnetic_order": "none"}, "notes_on_the_results": {"notes": ["A separate calculation of its harmonic spectrum, by frozen waves, found no imaginary mode at its own wavevectors.", "The remaining notes are on the crystal's structure and ground state.", "In r²SCAN, a gap as narrow as this crystal's is often half the real one, or less."]}, "run_times": {"this_property": ["r²SCAN relaxation in a fixed cell, 5 runs (16 atoms, 162 k-points): from 9 s (1 step) to 15 s (4 steps) on 16 vCPUs (AMD EPYC), summing to 55 s.", "r²SCAN DFPT Γ-point phonons with their ground state, 4 runs (16 atoms): from 54 s (162 k-points) to 3.2 min (675 k-points) on 16 vCPUs (AMD EPYC), summing to 10 min.", "Together these used 2.9 vCPU-hours."]}}